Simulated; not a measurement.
{"formula": "Pm6CoBr10", "space_group": "P-1", "property": "a calculation that gave no result", "of": {"calculation": "a fit to the energies of spin orders", "settings": {"transition": "Néel"}}, "method": {"name": "a fit to the energies of spin orders, for the crystal as relaxed in r²SCAN+rVV10", "program": "Our DFT code for the ground state"}, "notes": ["The remaining notes are on the crystal's structure and ground state.", "Pm is calculated as trivalent, with its 4f electrons held in the core, so their moment and levels are left out. Its PAW file is pslibrary's, regenerated with an added f projector that was set by agreement with VASP.", "Without a U, the gap in r²SCAN+rVV10 of a compound with moments on an open d shell can be several times too narrow.", "r²SCAN+rVV10 can choose the wrong magnetic order, or give one to a crystal that really has none."], "structure": {"cell": {"a": 7.417, "b": 9.114, "c": 9.269, "alpha": 109.21, "beta": 97.51, "gamma": 106.61}, "sites": [["Pm", "2i", 0.0248, 0.7071, 0.9091], ["Pm", "2i", 0.124, 0.0433, 0.7479], ["Pm", "2i", 0.3737, 0.1461, 0.186], ["Co", "1a", 0, 0, 0], ["Br", "2i", 0.0899, 0.3714, 0.8214], ["Br", "2i", 0.1919, 0.7261, 0.6374], ["Br", "2i", 0.2693, 0.0856, 0.4618], ["Br", "2i", 0.3713, 0.4759, 0.2784], ["Br", "2i", 0.4481, 0.8177, 0.0859]], "relaxed_in": "r²SCAN+rVV10", "starting_structure": "a guess, made by putting other elements into another crystal's structure, and relaxing or resizing it with learned potentials"}, "ground_state": {"method": "r²SCAN+rVV10", "program": "our DFT code", "energy_above_hull_meV_per_atom": 0, "magnetic_order_without_4f_moments": "antiferromagnetic"}, "notes_on_the_results": {"notes": ["The calculation in r²SCAN+rVV10 gave no ordering temperature. The couplings were to be fitted to the energies of collinear orders. 12 runs were made, in cells of up to 34 atoms, of which 12 are left out, for moments that changed their sizes or directions. That leaves too few to fix the couplings, so there are no values. Spins that turn over or change size with their order don't follow a Heisenberg model.", "The remaining notes are on the crystal's structure and ground state.", "Going by its neighbours Nd and Sm, Pm is probably divalent in salts such as its diiodide, but is held trivalent here. So this crystal may really lie above a mixture that holds Pm²⁺.", "The spins lie 7.4 Å or more apart and hardly couple, so they would be paramagnetic at all but the lowest temperatures."]}, "run_times": {"this_calculation": ["Our DFT code, r²SCAN+rVV10 single point, 12 runs (34 atoms, spin-polarised): from 38 s (18 k-points) to 2.1 min (24 k-points) on 16 vCPUs, summing to 13 min."]}}